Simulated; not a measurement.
{"material": "amorphous SiO₂/largely crystalline HfO₂ with an oxide layer of 50% Ba and 50% Rb", "family": "dipole layers between amorphous silica and largely crystalline hafnia", "design": {"dopant": "Ba", "codopant": "Rb", "share": 50}, "added_cations_1e14_per_cm2": {"Ba": 3.63, "Rb": 3.63}, "method": "Learned potentials made this structure. NEP89 quenched the two films, and PET-MAD relaxed them, and then, with every mass set to 25 u, melted the middle of the stack at 5000 K, held it at 3200 K for 4.5 ps, cooled it to 1400 K in 9 ps and then to 100 K, and relaxed it. r²SCAN at 500 eV (PAW, Γ point, dipole correction) then relaxed it for up to 12 steps, towards 0.12 eV/Å. Atoms tagged 0 stayed where the potentials put them, and those tagged 2 moved as one body. The undoped stacks' and crystalline oxides' values were calculated beforehand in the DFT code, with the same PAW files. A threshold shift is the vacuum step of a blank, which is the same stack with a layer of HfO₂, less this stack's.", "check_against_measurements": "This method missed its check: for six elements, differences between mean shifts were 0.32 V off, where 0.25 was allowed and predicting no change gives 0.44. That supports a large change's direction, and not its size. The other quantities are unchecked. No measured shift was compared for Ba. No measured shift was compared for Rb.", "limits": "There is no silicon channel, gate metal or fixed charge, and the layer was put at the interface by hand. The potentials have no explicit long-range electrostatics. PET-MAD's energies favour large dipoles more than r²SCAN's do, so it probably exaggerates differences between layers. The slab's free faces can set its gap. The melt's height is fixed by an assumed volume for each oxide, which the added thickness mostly repeats.", "note": "This is one small glass. Its step scatters from glass to glass by 0.6 to 1.2 V, depending on the layer, so only the mean of many is a prediction. A state's shares are as the DFT code divides it among the atoms, and another division would give other shares.", "zero_of_the_shifts": "The blank only adds HfO₂ to HfO₂, which should shift nothing, yet its vacuum step lies 0.26 ± 0.05 V from that of the stack with no layer, for an unknown cause. So the zero of these shifts is unsure by about that much, and those from the blank were mostly more negative than the measured ones.", "threshold_shift_of_all_cells_V": {"mean": -1.64, "standard_error": 0.106, "cells": 126, "mean_from_the_stack_with_no_layer": -1.378}, "r2SCAN": {"vacuum_step_hafnia_less_silica_eV": 1.457, "slab_gap_eV": 2.822, "highest_filled_state_shares": {"Si": 0.0, "O": 0.94, "Hf": 0.04, "Ba": 0.01, "Rb": 0.01}, "lowest_empty_state_shares": {"Si": 0.29, "O": 0.67, "Hf": 0.0, "Ba": 0.01, "Rb": 0.03}, "threshold_shift_V": -3.289, "largest_force_left_eV_per_angstrom": 0.24, "dopants": {"Ba": {"effective_coordination_number": 5.04, "oxygen_bond_angstrom": 2.682, "share_of_its_oxygens_on_Si": 0.63, "share_of_its_oxygens_on_Hf": 0.42}, "Rb": {"effective_coordination_number": 5.51, "oxygen_bond_angstrom": 2.904, "share_of_its_oxygens_on_Si": 0.76, "share_of_its_oxygens_on_Hf": 0.38}}, "Si_O_Si_bridges": 42, "oxygens_on_one_Si": 12, "O_O_bonds": 0}, "structure_from_the_learned_potentials": {"cell_angstrom": [10.5, 10.5, 30.0], "elements": "Si O O O O Si O Si O O O O O O O O Si O O O O Si Si O Si Si Si Si O O O O O O O O O Si O O O Si Si O O O Si O Si Si Si Si O O Si O O O O O O O Si Si O O Si Si O Si O O Hf O O O Hf O O Hf O Hf Hf Hf O O O Hf Hf Hf O O O O O O O O O O O Hf O Hf Hf O O O Hf Hf O Hf O Hf O O O O O Hf Hf O O O O O Hf O O O O Hf Hf O Hf O O O O O O O Hf Hf Ba Ba Rb Rb Rb O O O Ba O Ba O Rb O", "tags": "11111001100110100000000001110111011111111100100110011011011010110000000121211111112121121212121212212222112111111121222221222111221221112222122211111111111111", "positions_angstrom": [[1.4, 9.552, 11.653], [3.178, 7.976, 19.012], [6.152, 1.842, 14.852], [2.488, 9.798, 12.767], [4.251, 0.118, 10.581], [8.188, 0.898, 6.994], [1.486, 5.811, 5.345], [3.353, 4.281, 12.686], [0.555, 5.726, 12.072], [5.612, 6.841, 7.342], [10.018, 4.666, 8.604], [8.252, 3.422, 10.426], [9.727, 4.281, 13.701], [2.063, 1.444, 7.965], [8.829, 9.164, 10.479], [3.98, 1.221, 6.016], [5.26, 0.381, 6.587], [0.76, 6.857, 7.66], [5.217, 0.581, 8.188], [10.128, 4.132, 6.098], [8.543, 2.496, 7.321], [6.962, 6.324, 8.14], [1.515, 7.2, 6.254], [6.756, 0.891, 6.182], [4.861, 9.972, 9.296], [1.786, 6.372, 11.266], [9.524, 2.356, 10.666], [6.68, 1.369, 16.279], [9.312, 0.175, 6.02], [3.717, 3.089, 11.755], [8.398, 5.695, 11.843], [5.847, 6.837, 13.414], [3.102, 7.544, 6.468], [10.41, 9.713, 12.358], [2.961, 10.098, 16.865], [3.15, 5.833, 11.992], [6.267, 9.303, 9.862], [0.467, 4.215, 12.688], [1.426, 10.422, 10.249], [10.314, 1.752, 9.357], [6.754, 5.513, 9.555], [3.774, 0.898, 17.392], [1.259, 4.335, 6.058], [4.125, 8.691, 8.603], [1.783, 5.675, 9.81], [7.865, 5.227, 7.275], [2.407, 1.551, 6.335], [9.134, 6.749, 14.328], [8.633, 5.519, 13.493], [0.943, 5.465, 8.481], [9.067, 4.085, 7.353], [7.769, 9.148, 9.288], [4.526, 4.555, 13.807], [0.387, 9.993, 7.884], [8.855, 10.016, 11.889], [7.868, 0.238, 16.256], [1.448, 0.438, 5.639], [8.811, 1.149, 11.472], [1.682, 7.961, 11.173], [7.754, 7.709, 8.573], [0.17, 3.099, 11.553], [8.077, 10.421, 8.339], [7.455, 4.807, 10.866], [5.92, 5.269, 13.316], [0.643, 8.482, 5.702], [5.111, 9.277, 6.263], [0.287, 9.986, 6.261], [4.492, 8.036, 7.146], [2.027, 2.975, 5.601], [0.948, 0.635, 8.885], [1.867, 4.512, 7.562], [1.891, 3.999, 13.438], [8.434, 9.717, 23.116], [7.274, 4.795, 14.1], [4.554, 9.71, 24.603], [5.789, 6.55, 20.175], [9.668, 0.855, 17.142], [5.963, 2.318, 20.445], [8.63, 7.774, 18.897], [1.57, 9.196, 18.077], [1.223, 7.222, 17.654], [4.515, 8.087, 20.503], [0.6, 0.956, 24.214], [4.725, 4.494, 20.453], [7.319, 0.968, 22.833], [8.629, 6.132, 21.004], [0.859, 1.068, 18.604], [5.851, 0.963, 24.227], [2.122, 6.154, 19.153], [3.192, 6.202, 23.122], [0.145, 9.674, 16.712], [1.745, 9.704, 24.641], [8.772, 4.462, 18.971], [4.554, 6.205, 24.604], [3.454, 4.549, 18.891], [1.746, 6.201, 24.641], [7.3, 2.548, 17.238], [6.999, 6.217, 24.655], [1.749, 2.702, 24.64], [0.62, 6.332, 20.453], [4.604, 4.461, 22.639], [0.602, 7.954, 24.218], [4.6, 0.958, 22.642], [0.601, 4.454, 24.217], [2.175, 2.702, 19.117], [0.708, 2.623, 20.626], [4.557, 2.713, 24.596], [7.233, 6.223, 17.126], [7.503, 2.792, 19.29], [9.706, 7.979, 20.492], [10.244, 2.33, 16.134], [4.782, 0.707, 20.593], [3.378, 6.134, 20.968], [10.14, 0.81, 20.412], [9.847, 0.968, 22.63], [3.574, 0.937, 19.026], [9.851, 7.962, 22.634], [4.604, 7.953, 22.644], [9.804, 9.717, 24.588], [5.85, 4.464, 24.229], [8.437, 6.217, 23.122], [3.056, 2.32, 17.094], [7.322, 7.965, 22.837], [7.0, 2.715, 24.649], [6.996, 9.715, 24.646], [3.38, 9.737, 21.127], [10.114, 4.428, 20.503], [8.842, 9.755, 21.071], [2.073, 0.954, 22.826], [9.805, 6.212, 24.595], [8.696, 2.801, 20.993], [8.435, 2.718, 23.118], [3.19, 9.704, 23.124], [3.403, 2.821, 20.88], [7.436, 6.152, 19.056], [0.583, 9.389, 19.869], [9.848, 4.465, 22.633], [2.077, 7.952, 22.832], [7.322, 4.47, 22.838], [2.073, 4.453, 22.827], [8.772, 1.127, 18.985], [9.807, 2.713, 24.59], [5.853, 7.961, 24.231], [3.19, 2.705, 23.119], [4.676, 8.554, 12.137], [7.501, 8.221, 15.65], [1.882, 1.337, 14.678], [5.124, 4.325, 16.581], [4.078, 3.227, 9.178], [7.596, 9.781, 12.806], [5.359, 0.751, 17.079], [5.757, 9.595, 20.101], [9.706, 4.707, 16.59], [6.224, 4.379, 19.116], [5.974, 1.664, 12.486], [6.157, 4.504, 11.814], [1.066, 8.009, 14.733], [0.953, 4.371, 18.778]]}, "structure_after_r2SCAN": {"cell_angstrom": [10.5, 10.5, 30.0], "elements": "Si O O O O Si O Si O O O O O O O O Si O O O O Si Si O Si Si Si Si O O O O O O O O O Si O O O Si Si O O O Si O Si Si Si Si O O Si O O O O O O O Si Si O O Si Si O Si O O Hf O O O Hf O O Hf O Hf Hf Hf O O O Hf Hf Hf O O O O O O O O O O O Hf O Hf Hf O O O Hf Hf O Hf O Hf O O O O O Hf Hf O O O O O Hf O O O O Hf Hf O Hf O O O O O O O Hf Hf Ba Ba Rb Rb Rb O O O Ba O Ba O Rb O", "tags": "11111001100110100000000001110111011111111100100110011011011010110000000121211111112121121212121212212222112111111121222221222111221221112222122211111111111111", "positions_angstrom": [[1.388, 9.552, 11.659], [1.876, 6.944, 18.898], [5.162, 0.719, 14.565], [2.44, 9.826, 12.787], [4.282, 0.127, 10.597], [8.188, 0.898, 6.994], [1.486, 5.811, 5.345], [3.141, 4.16, 12.591], [0.429, 5.755, 12.138], [5.612, 6.841, 7.342], [10.018, 4.666, 8.604], [8.159, 3.38, 10.248], [9.569, 4.106, 13.65], [2.063, 1.444, 7.965], [8.844, 9.17, 10.45], [3.98, 1.221, 6.016], [5.26, 0.381, 6.587], [0.76, 6.857, 7.66], [5.217, 0.581, 8.188], [10.128, 4.132, 6.098], [8.543, 2.496, 7.321], [6.962, 6.324, 8.14], [1.515, 7.2, 6.254], [6.756, 0.891, 6.182], [4.861, 9.972, 9.296], [1.686, 6.376, 11.32], [9.475, 2.382, 10.547], [5.448, 0.359, 16.118], [9.312, 0.175, 6.02], [3.445, 3.049, 11.546], [8.254, 5.53, 11.834], [5.632, 6.608, 13.32], [3.102, 7.544, 6.468], [10.37, 9.753, 12.339], [1.646, 9.092, 16.764], [2.996, 5.743, 12.046], [6.269, 9.313, 9.835], [0.32, 4.209, 12.646], [1.41, 10.426, 10.246], [10.305, 1.763, 9.274], [6.692, 5.502, 9.514], [2.486, -0.103, 17.226], [1.259, 4.335, 6.058], [4.125, 8.691, 8.603], [1.7, 5.69, 9.848], [7.865, 5.227, 7.275], [2.407, 1.551, 6.335], [8.712, 6.476, 14.419], [8.401, 5.286, 13.482], [0.943, 5.465, 8.481], [9.067, 4.085, 7.353], [7.759, 9.149, 9.289], [4.376, 4.242, 13.683], [0.387, 9.993, 7.884], [8.831, 10.071, 11.828], [6.669, -0.727, 16.238], [1.448, 0.438, 5.639], [8.83, 1.187, 11.393], [1.555, 7.953, 11.197], [7.754, 7.709, 8.573], [0.075, 3.214, 11.395], [8.077, 10.421, 8.339], [7.338, 4.71, 10.789], [5.711, 5.058, 13.192], [0.643, 8.482, 5.702], [5.111, 9.277, 6.263], [0.287, 9.986, 6.261], [4.492, 8.036, 7.146], [2.027, 2.975, 5.601], [0.948, 0.635, 8.885], [1.867, 4.512, 7.562], [1.718, 3.87, 13.4], [7.134, 8.681, 23.046], [7.044, 4.437, 13.944], [3.253, 8.674, 24.532], [4.451, 5.506, 20.076], [8.534, -0.073, 17.041], [4.839, 1.036, 20.323], [7.259, 6.759, 18.869], [0.303, 8.19, 18.061], [-0.18, 6.224, 17.656], [3.191, 7.066, 20.431], [-0.701, -0.08, 24.143], [3.382, 3.557, 20.394], [6.019, -0.068, 22.763], [7.319, 5.09, 20.923], [-0.365, 0.04, 18.515], [4.551, -0.073, 24.156], [0.78, 5.141, 19.09], [1.891, 5.165, 23.052], [-1.149, 8.653, 16.696], [0.444, 8.667, 24.57], [7.511, 3.396, 18.906], [3.254, 5.169, 24.534], [2.162, 3.569, 18.801], [0.446, 5.165, 24.57], [5.884, 1.571, 17.117], [5.699, 5.181, 24.584], [0.449, 1.666, 24.57], [-0.701, 5.299, 20.4], [3.304, 3.425, 22.568], [-0.698, 6.918, 24.147], [3.3, -0.078, 22.571], [-0.699, 3.418, 24.146], [0.936, 1.684, 19.043], [-0.529, 1.583, 20.552], [3.256, 1.677, 24.525], [6.086, 5.057, 17.106], [6.234, 1.711, 19.177], [8.404, 6.958, 20.445], [9.018, 1.406, 15.968], [3.486, -0.35, 20.511], [2.042, 5.131, 20.891], [8.832, -0.2, 20.359], [8.546, -0.068, 22.559], [2.378, -0.066, 18.866], [8.551, 6.926, 22.563], [3.304, 6.917, 22.574], [8.504, 8.681, 24.517], [4.55, 3.427, 24.158], [7.137, 5.181, 23.052], [1.784, 1.341, 16.982], [6.022, 6.929, 22.766], [5.699, 1.678, 24.578], [5.696, 8.679, 24.575], [2.056, 8.696, 21.029], [8.837, 3.362, 20.45], [7.545, 8.74, 20.984], [0.773, -0.083, 22.755], [8.505, 5.176, 24.525], [7.45, 1.724, 20.899], [7.135, 1.682, 23.047], [1.89, 8.668, 23.053], [2.184, 1.78, 20.763], [6.155, 5.044, 19.052], [-0.724, 8.367, 19.818], [8.548, 3.429, 22.562], [0.777, 6.916, 22.762], [6.021, 3.434, 22.768], [0.773, 3.417, 22.757], [7.559, 0.13, 18.833], [8.507, 1.677, 24.519], [4.552, 6.925, 24.161], [1.889, 1.669, 23.048], [4.951, 8.941, 12.869], [7.077, 7.243, 16.278], [0.849, 1.145, 14.436], [3.85, 3.452, 16.502], [4.12, 3.312, 9.1], [7.533, 9.896, 12.691], [4.019, -0.266, 16.701], [4.432, 8.523, 19.973], [8.523, 3.769, 16.554], [4.933, 3.29, 19.162], [5.7, 1.695, 12.381], [5.989, 4.367, 11.645], [0.535, 7.798, 14.549], [-0.324, 3.338, 18.723]]}, "run_times": ["melt and quench of 2 cells with the learned potential PET-MAD, 64 runs (158 atoms): 2,030 to 7,822 s each on 4 vCPUs (AMD EPYC, Intel Xeon).", "r²SCAN relaxation, 126 runs (158 atoms): 132 to 1,208 s each on 16 vCPUs (AMD EPYC, Intel Xeon).", "HSE06 single point, 4 runs (158 atoms): 403 to 913 s each on 16 vCPUs (AMD EPYC, Intel Xeon)."]}